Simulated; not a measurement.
{"formula": "YTiBO5", "space_group": "C2/c", "property": "dielectric response", "method": {"name": "r²SCAN perturbation theory, at 0 K", "program": "dft"}, "notes": ["The indices and the reflectance, at normal incidence, hold well below the gap and above the vibrations, and the polarisability is by Clausius and Mossotti's relation. A single permittivity is a mean over directions, and the single index and the reflectance follow from the mean electronic permittivity. The principal indices are listed lowest first, and the birefringence is their spread.", "Tensors have x along a and y in the plane of a and b, and a Born tensor is that of the atom at its site's listed position, with a row for each direction of the field. An element's sites are numbered in the structure's order.", "The listed frequencies are harmonic, at Γ and transverse, with each degenerate set given once, and a negative one is imaginary. Stability away from Γ wasn't calculated.", "The remaining notes are on the crystal's structure and ground state.", "In a wide-gap oxide of Ti, V, Nb, Ta, Mo or W, the gap in r²SCAN is typically 0 to 15% below the measured edge of absorption, by our tests."], "caution": "Some of these results are doubtful; see the notes after them.", "structure": {"cell": {"a": 6.247, "b": 8.375, "c": 6.775, "beta": 112.21}, "sites": [["Y", "4e", 0, 0.3424, 0.25], ["Ti", "4a", 0, 0, 0], ["B", "4e", 0, 0.6815, 0.25], ["O", "4e", 0, 0.0827, 0.25], ["O", "8f", 0.1044, 0.2181, 0.6277], ["O", "8f", 0.1717, 0.4279, 0.909]], "relaxed_in": "r²SCAN", "starting_structure": "a calculated one from the Alexandria database"}, "values": {"static_permittivity": null, "electronic_permittivity": 4.77, "ionic_permittivity": null, "refractive_index": 2.18, "principal_refractive_indices": [2.153, 2.166, 2.233], "birefringence": 0.08, "reflectance_below_the_gap": 0.138, "electronic_polarisability_Å3_per_formula_unit": 10.9, "static_permittivity_tensor": null, "electronic_permittivity_tensor": [[4.64, 0, -0.02], [0, 4.69, 0], [-0.02, 0, 4.99]], "born_charges_e": [{"site": "Y", "mean": 3.83, "tensor": [[3.8, 0, 0.31], [0, 4.3, 0], [0.41, 0, 3.39]]}, {"site": "Ti", "mean": 6.0, "tensor": [[5.63, -0.28, -0.82], [-0.05, 4.97, 0.3], [-0.36, 1.37, 7.4]]}, {"site": "B", "mean": 3.05, "tensor": [[2.75, 0, 0.55], [0, 3.52, 0], [-0.42, 0, 2.89]]}, {"site": "O1", "mean": -3.16, "tensor": [[-1.77, 0, 1.63], [0, -2.47, 0], [1.59, 0, -5.24]]}, {"site": "O2", "mean": -2.38, "tensor": [[-2.19, 0.36, 0.08], [0.2, -2.84, -0.68], [0.11, -0.66, -2.12]]}, {"site": "O3", "mean": -2.48, "tensor": [[-3.02, -0.48, -0.91], [-0.62, -2.33, -0.29], [-0.72, -0.28, -2.1]]}], "infrared_active_frequencies_cm-1": [-85, 142, 162, 174, 254, 257, 269, 291, 314, 317, 340, 401, 423, 466, 513, 542, 593, 611, 644, 664, 758, 810, 836, 841], "permittivity_that_each_adds": null, "other_optical_frequencies_cm-1": [-60, 166, 177, 208, 257, 330, 363, 366, 392, 408, 456, 477, 562, 584, 637, 679, 784, 808, 827, 850, 968], "highest_polar_longitudinal_frequency_cm-1": 1009}, "ground_state": {"method": "r²SCAN", "program": "dft", "energy_above_hull_meV_per_atom": 79, "magnetic_order": "none"}, "notes_on_the_results": {"notes": ["The static permittivity is too unsure to count as a result. A vibration at Γ is imaginary, at 85i cm⁻¹, so in r²SCAN the crystal would distort, unless zero-point motion or heat holds it. The ions' response holds only at a minimum. Moving the atoms along the vibration at 85i cm⁻¹ would lower the space group to Cc. From the electrons and the real vibrations alone, the static permittivity would be 20.4 along b, and from 25.1 to 45.5 in the plane of a and c, with a mean of 30.4. That leaves out a polar vibration that came out imaginary or at zero, so a real crystal's value may be far higher for a field along that vibration's dipole.", "The lowest optical vibration's kinetic energy is 51% Y, 27% O and 20% Ti, and the highest one's 65% O and 34% B.", "By site, the lowest vibration's kinetic energy is 51% Y, 20% Ti and 13% O3.", "The structure's symmetry forbids piezoelectricity."], "on_the_method": {"known_error": "In our tests against measurements, in r²SCAN, electronic permittivities under 5, in transition metals' compounds, were typically 10% off (4 crystals)."}}, "run_times": {"this_property": ["r²SCAN DFPT Γ-point phonons, permittivity and Born charges with their ground state (16 atoms, 63 k-points, further k-points of its own for the field's response): 45 s on 16 vCPUs (Intel Xeon)."]}}